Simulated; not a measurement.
{"formula": "K2NbI8", "space_group": "C2/m", "property": "relaxed structure and formation energy", "method": {"name": "r²SCAN+rVV10", "program": "dft", "known_error": "On layered crystals in our tests, it missed measured formation enthalpies by 0.08 eV per atom and volumes by 1.9% on average. Its competing phases and elements may have used any of our builds. Put on one zero, their energies agreed within 0.13 meV per atom in nine of ten, but about one magnetic run in fifty ended in another state."}, "notes": ["A learned potential took the relaxation's first steps, and DFT finished it. No distortion of lower symmetry was looked for, except any that an order of spins or orbitals brings, so the crystal may be unstable against one.", "The hull is built from a list of measured and predicted phases of these elements, in the same method. Most of those were relaxed by a learned potential and then loosely by DFT, which in a few left the potential's cell as it was.", "In our tests the cohesive energies of 22 transition metals missed by 0.4 eV per atom on average, and a compound carries its elements' errors in proportion.", "The states at the Fermi level are averaged over about 0.1 eV.", "A label such as I1 counts that element's sites, in the structure's order.", "The formation energy is relative to bcc K, bcc Nb and solid I₂.", "Our list of phases has no other structure of this formula, so none was compared.", "Without a U, r²SCAN+rVV10 can turn an insulating oxide or halide with moments into a metal.", "r²SCAN+rVV10 can give a metal moments that are too large, or that the real one lacks, and can choose the wrong order."], "caution": "Some of these results are doubtful; see the notes after them.", "structure": {"cell": {"a": 14.244, "b": 11.615, "c": 6.454, "beta": 105.47}, "sites": [["K", "4i", 0.2834, 0, 0.9062], ["Nb", "2a", 0, 0, 0], ["I", "4i", 0.1719, 0, 0.3361], ["I", "4i", 0.4926, 0, 0.7404], ["I", "8j", 0.0776, 0.1702, 0.7964]], "relaxed_in": "r²SCAN+rVV10", "before_relaxation": {"source": "a calculated one from the Alexandria database", "space_group": "C2/m", "cell": {"a": 14.494, "b": 12.642, "c": 6.63, "beta": 104.2}, "sites": [["K", "4i", 0.2853, 0, 0.8909], ["Nb", "2a", 0, 0, 0], ["I", "4i", 0.1689, 0, 0.3182], ["I", "4i", 0.4986, 0, 0.7445], ["I", "8j", 0.074, 0.1568, 0.792]]}}, "values": {"formation_energy_eV_per_atom": -0.795, "energy_above_hull_meV_per_atom": 111, "cohesive_energy_eV_per_atom": 2.64, "band_gap_eV": 0.0, "states_at_fermi_level_per_eV_per_atom": 0.19, "unenhanced_sommerfeld_coefficient_mJ_per_K2_per_mol_of_atoms": 0.44, "density_g_per_cm3": 3.83, "volume_Å3_per_atom": 46.77, "magnetic_order": "ferromagnetic", "kind_of_order_is_decided_in_this_method": false, "net_moment_μB_per_formula_unit": 0.17, "dimensions_of_bonding": 2, "is_polar": false, "nearest_neighbours_Å": {"Nb–I": 2.76, "I–I": 3.17, "K–I": 3.39}, "neighbours": {"K": "6 I at 3.39 to 3.60 Å", "Nb": "6 I (4 at 2.76 and 2 at 2.80 Å) [NbI₆ octahedron]", "I1": "1 Nb at 2.80 Å and 2 K at 3.55 and 3.60 Å", "I2": "2 I at 3.17 and 3.30 Å and 2 K at 3.39 and 3.42 Å", "I3": "1 Nb at 2.76 Å and 1 K at 3.45 Å"}, "lowest_mixture_of_other_formulas": [{"formula": "NbI5", "space_group": "P-1", "share_of_atoms": 0.545, "formation_energy_eV_per_atom": -0.526, "structure_is_from": "the Materials Project"}, {"formula": "KI", "space_group": "Fm-3m", "share_of_atoms": 0.273, "formation_energy_eV_per_atom": -1.693, "structure_is_from": "the Materials Project"}, {"formula": "KI3", "space_group": "Pnma", "share_of_atoms": 0.182, "formation_energy_eV_per_atom": -0.867, "structure_is_by_analogy": true}], "energy_above_that_mixture_meV_per_atom": 111}, "notes_on_the_results": {"notes": ["The strongest bonds, judged by their lengths, form layers, and the shortest contact between those is I–I at 4.00 Å.", "The magnetic order is undecided, since the lowest states are too close to rank with confidence.", "Its bands and formation energy have no values with spin–orbit coupling, since the further runs for that didn't find the crystal's magnetic state again. Those runs have no gap, with the coupling or without it."]}, "run_times": {"relaxation_and_ground_state": ["The learned potential PET-MAD, first guess at the structure, which DFT may not use (11 atoms): 14 s on 4 vCPUs (AMD EPYC).", "r²SCAN+rVV10 single point, 3 runs (11 atoms): from 18 s (36 k-points, light settings) to 46 s (18 k-points, spin-polarised) on 4 vCPUs (Intel Xeon), summing to 84 s.", "r²SCAN+rVV10 single point, 19 runs (spin-polarised, light settings): from 7 s (11 atoms, 36 k-points) to 36 s (11 atoms, 48 k-points) on 16 vCPUs (Intel Xeon), summing to 5.8 min.", "r²SCAN+rVV10 relaxation, 6 runs: from 39 s (11 atoms, 75 k-points, 7 steps) to 3.9 min (22 atoms, 108 k-points, spin-polarised, 4 steps) on 16 vCPUs (Intel Xeon), summing to 8.9 min.", "r²SCAN+rVV10 single point with band energies, 2 runs (11 atoms, 216 k-points, bands at 156 k-points, spin-polarised): 73 s to 2.0 min each on 16 vCPUs (Intel Xeon).", "r²SCAN+rVV10 single point with density of states (11 atoms, 36 k-points, 288-point k-mesh for the density of states, spin-polarised): 57 s on 16 vCPUs (Intel Xeon).", "r²SCAN+rVV10+SOC single point with density of states (11 atoms, 36 k-points, 288-point k-mesh for the density of states): 3.1 min on 16 vCPUs (Intel Xeon).", "Together these used 6.0 vCPU-hours."]}}